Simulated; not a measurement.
{"formula": "Cr2Pu5S12", "space_group": "C2/m", "property": "band gap", "method": {"name": "HSE06, without phonons or spin–orbit coupling", "program": "dft", "known_error": "We have no test on such magnets, and in our tests on four magnetic dioxides of actinides HSE06 missed the measured gap by 0.3 eV on average."}, "notes": ["The least direct gap is taken within one spin.", "HSE06 can open a false gap in a magnetic chalcogenide, pnictide or intermetallic compound of V, Cr, Fe, Co or Ni that is really a metal, or make a real gap far too wide: in one of our tests three times the measured one.", "HSE06 with spin–orbit coupling isn't set up here for magnets.", "Spin–orbit coupling, which is left out, splits a partly filled f shell, and may change this gap markedly.", "Coordinates of k are in the reciprocal axes of the conventional cell.", "The remaining notes are on the crystal's structure and ground state.", "A partly filled 5f shell has several states in r²SCAN, and a calculation can end in one that is up to 0.1 eV per atom above the lowest, with another gap and another ranking of the magnetic orders.", "r²SCAN puts the filled 5f levels of plutonium too high and the empty ones too low, so the real gap may be much wider than r²SCAN's.", "r²SCAN can choose the wrong magnetic order, or give one to a crystal that really has none."], "caution": "The crystal's structure or ground state is in some doubt; see the notes after the results.", "values": {"band_gap_eV": 0.71, "gap_type": "indirect, but nearly direct", "valence_top_at": "zone-boundary point k = (1, 0, −0.5)", "conduction_bottom_at": "zone-boundary point k = (0.5, 0.5, 0)", "least_direct_gap_eV": 0.74, "least_direct_gap_at": "zone-boundary point k = (1, 0, −0.5)", "band_gap_with_spin_orbit_eV": null}, "structure": {"cell": {"a": 15.106, "b": 6.954, "c": 8.496, "beta": 105.74}, "sites": [["Cr", "4g", 0, 0.2485, 0], ["Pu", "2c", 0, 0, 0.5], ["Pu", "4i", 0.3054, 0, 0.653], ["Pu", "4i", 0.3156, 0, 0.1571], ["S", "4i", 0.0014, 0, 0.8111], ["S", "4i", 0.4971, 0, 0.7987], ["S", "8j", 0.1508, 0.2465, 0.5731], ["S", "8j", 0.165, 0.252, 0.084]], "relaxed_in": "r²SCAN", "starting_structure": "a calculated one from the Alexandria database"}, "ground_state": {"method": "r²SCAN", "program": "dft", "energy_above_hull_meV_per_atom": 6, "band_gap_eV": 0.11, "band_gap_with_spin_orbit_eV": 0.0, "magnetic_order": "ferromagnetic", "kind_of_order_is_decided_in_this_method": false}, "notes_on_the_results": {"notes": ["Both edges belong to the majority spin.", "The remaining notes are on the crystal's structure and ground state.", "The ground state's moments on plutonium are the spins alone, without the orbital moments that spin–orbit coupling brings. The real moments on plutonium, and their order, may be quite different, or they may vanish.", "The magnetic order is undecided, since an order that lay near or below parallel spins in rougher runs has no final run on this structure.", "A distortion to a lower symmetry shifts atoms by up to 0.05 Å, which is averaged out in the structure that is given."]}, "run_times": {"this_property": ["HSE06 single point with band energies, 2 runs (19 atoms, 3×3×3 k-mesh, spin-polarised): 63 min (bands at 7 k-points) and 70 min (bands at 5 k-points) on 16 vCPUs (Intel Xeon).", "HSE06 single point with band energies (19 atoms, 3×3×3 k-mesh, bands at 7 k-points, spin-polarised): 25 min on 32 vCPUs (AMD EPYC).", "PBEsol+U single point, 6 runs (19 atoms, 9 k-points, spin-polarised): 17 s to 2.3 min each on 4 vCPUs (AMD EPYC), summing to 4.1 min.", "PBEsol+U search for the lowest filling of the orbitals (19 atoms, 9 k-points, spin-polarised, light settings): 2.6 min on 4 vCPUs (AMD EPYC).", "Together these used 49 vCPU-hours."]}}